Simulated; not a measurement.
{"material": "amorphous SiO₂/largely crystalline HfO₂ with an oxide layer of 75% Zr and 25% Ti", "family": "dipole layers between amorphous silica and largely crystalline hafnia", "design": {"dopant": "Zr", "codopant": "Ti", "share": 25}, "added_cations_1e14_per_cm2": {"Ti": 1.81, "Zr": 5.44}, "method": "Learned potentials made this structure. NEP89 quenched the two films, and PET-MAD relaxed them, and then, with every mass set to 25 u, melted the middle of the stack at 5000 K, held it at 3200 K for 4.5 ps, cooled it to 1400 K in 9 ps and then to 100 K, and relaxed it. r²SCAN at 500 eV (PAW, Γ point, dipole correction) then relaxed it for up to 12 steps, towards 0.12 eV/Å. Atoms tagged 0 stayed where the potentials put them, and those tagged 2 moved as one body. The undoped stacks' and crystalline oxides' values were calculated beforehand in the DFT code, with the same PAW files. A threshold shift is the vacuum step of a blank, which is the same stack with a layer of HfO₂, less this stack's.", "check_against_measurements": "This method missed its check: for six elements, differences between mean shifts were 0.32 V off, where 0.25 was allowed and predicting no change gives 0.44. That supports a large change's direction, and not its size. The other quantities are unchecked. Measured with Ti alone, in other stacks: about +0.25 V for 1 nm of its oxide (Maeng et al., Applied Physics Letters 96, 082905, 2010). No measured shift was compared for Zr.", "limits": "There is no silicon channel, gate metal or fixed charge, and the layer was put at the interface by hand. The potentials have no explicit long-range electrostatics. PET-MAD's energies favour large dipoles more than r²SCAN's do, so it probably exaggerates differences between layers. The slab's free faces can set its gap. The melt's height is fixed by an assumed volume for each oxide, which the added thickness mostly repeats.", "note": "This is one small glass. Its step scatters from glass to glass by 0.6 to 1.2 V, depending on the layer, so only the mean of many is a prediction. A state's shares are as the DFT code divides it among the atoms, and another division would give other shares.", "zero_of_the_shifts": "The blank only adds HfO₂ to HfO₂, which should shift nothing, yet its vacuum step lies 0.26 ± 0.05 V from that of the stack with no layer, for an unknown cause. So the zero of these shifts is unsure by about that much, and those from the blank were mostly more negative than the measured ones. This layer's mean shift is negative from the blank and positive from the stack with no layer, so the calculation doesn't show which way it moves a threshold.", "threshold_shift_of_all_cells_V": {"mean": -0.047, "standard_error": 0.061, "cells": 127, "mean_from_the_stack_with_no_layer": 0.218}, "r2SCAN": {"vacuum_step_hafnia_less_silica_eV": -2.422, "slab_gap_eV": 3.268, "highest_filled_state_shares": {"O": 0.96, "Si": 0.03, "Hf": 0.0, "Zr": 0.01, "Ti": 0.0}, "lowest_empty_state_shares": {"O": 0.19, "Si": 0.0, "Hf": 0.01, "Zr": 0.03, "Ti": 0.77}, "threshold_shift_V": 1.251, "largest_force_left_eV_per_angstrom": 0.073, "dopants": {"Ti": {"effective_coordination_number": 4.16, "oxygen_bond_angstrom": 1.848, "share_of_its_oxygens_on_Si": 0.44, "share_of_its_oxygens_on_Hf": 0.22}, "Zr": {"effective_coordination_number": 5.55, "oxygen_bond_angstrom": 2.099, "share_of_its_oxygens_on_Si": 0.26, "share_of_its_oxygens_on_Hf": 0.63}}, "Si_O_Si_bridges": 41, "oxygens_on_one_Si": 14, "O_O_bonds": 0}, "structure_from_the_learned_potentials": {"cell_angstrom": [10.5, 10.5, 29.0], "elements": "O O O O O Si Si O O O O O O O Si O O Si O O O Si Si Si Si O O Si O O O Si O Si O O O O O O O Si O O O Si O Si O O Si Si O O Si O Si O O Si Si O O O Si O Si O O Si O Si Hf Hf Hf Hf Hf O O O O Hf O O Hf O Hf Hf Hf O O O O Hf O Hf O O O O O O O O O O O O O O O Hf Hf O Hf O Hf O O O Hf O Hf O O O O Hf O Hf O Hf Hf Hf O O O O O O O O O Hf Zr O O O O O O O O Zr Zr O Zr O O Ti O Ti O O O Zr Zr O", "tags": "111011110011111000011110100010110000011011011000010000010010110001100001212121212122212122111222111222212211211212212212111122111111212212212211111111111111111111111111", "positions_angstrom": [[3.108, 8.847, 13.207], [2.53, 8.605, 10.696], [2.354, 4.762, 10.036], [6.349, 4.383, 5.722], [7.072, 8.844, 9.363], [3.808, 8.838, 11.709], [3.226, 5.011, 11.451], [4.994, 7.805, 11.454], [3.03, 7.819, 6.074], [0.044, 4.913, 8.452], [10.136, 0.183, 10.06], [6.702, 2.801, 9.719], [8.327, 9.468, 11.672], [4.831, 5.314, 11.106], [3.375, 0.966, 10.751], [4.617, 9.996, 6.242], [5.6, 1.878, 5.728], [1.66, 4.864, 8.508], [2.139, 3.711, 7.476], [2.639, 6.296, 12.333], [7.392, 7.0, 11.228], [5.823, 4.902, 15.74], [2.496, 9.321, 9.243], [7.954, 4.515, 5.986], [5.824, 6.584, 10.768], [3.749, 8.804, 8.423], [10.024, 2.492, 7.408], [2.183, 3.877, 5.855], [4.24, 2.215, 10.165], [4.959, 3.397, 7.801], [10.322, 0.269, 12.736], [7.953, 2.877, 10.705], [3.728, 3.622, 5.425], [8.817, 10.15, 6.122], [9.662, 0.844, 5.39], [1.021, 2.878, 5.26], [1.15, 9.013, 8.42], [2.796, 1.382, 14.345], [6.082, 6.493, 9.161], [2.187, 6.271, 7.913], [7.71, 4.114, 11.693], [3.63, 1.114, 15.741], [5.723, 0.973, 8.2], [9.524, 8.24, 9.735], [2.634, 0.416, 9.403], [6.803, 7.678, 8.273], [1.872, 5.429, 5.447], [10.202, 9.527, 8.904], [5.679, 7.827, 7.104], [5.193, 0.926, 15.424], [5.149, 3.364, 6.173], [10.038, 2.383, 5.78], [9.385, 9.998, 7.623], [8.171, 4.303, 7.601], [5.798, 0.552, 6.618], [4.406, 10.314, 11.325], [9.48, 3.697, 8.349], [8.848, 3.365, 5.24], [8.305, 1.521, 11.492], [4.233, 8.568, 6.909], [8.1, 8.333, 10.561], [9.264, 3.165, 9.818], [7.244, 10.468, 6.239], [8.555, 5.945, 5.469], [9.135, 7.288, 6.189], [3.118, 3.816, 12.562], [5.36, 2.352, 8.986], [8.223, 7.359, 7.548], [0.26, 7.228, 6.366], [1.817, 6.752, 6.402], [8.934, 8.699, 5.387], [9.311, 0.259, 11.489], [1.03, 1.417, 23.324], [5.116, 5.005, 19.691], [3.625, 3.167, 22.239], [0.011, 8.426, 19.615], [8.873, 6.667, 22.216], [3.96, 10.069, 20.108], [2.508, 4.916, 21.944], [6.438, 6.057, 16.741], [7.753, 4.918, 21.931], [2.733, 3.642, 14.529], [4.996, 3.171, 23.713], [7.438, 10.161, 23.749], [6.29, 1.415, 23.335], [9.304, 1.424, 18.282], [3.626, 6.669, 22.236], [10.319, 1.396, 16.37], [8.871, 10.167, 22.215], [2.182, 3.164, 23.76], [3.887, 3.226, 20.092], [1.223, 6.63, 19.561], [3.878, 8.327, 18.19], [6.29, 4.917, 23.333], [10.24, 3.166, 23.691], [1.034, 4.914, 23.326], [1.315, 8.563, 17.951], [1.179, 4.76, 17.717], [0.496, 10.263, 15.408], [5.035, 1.423, 21.754], [5.035, 8.417, 21.752], [7.439, 6.667, 23.747], [2.181, 6.667, 23.753], [6.466, 6.505, 19.473], [7.754, 8.416, 21.928], [10.282, 1.42, 21.734], [6.393, 3.375, 19.558], [1.197, 3.208, 19.775], [10.283, 8.421, 21.736], [9.63, 6.673, 16.265], [1.227, 10.183, 19.873], [6.292, 8.414, 23.331], [7.992, 3.12, 18.317], [7.438, 3.168, 23.749], [1.034, 8.418, 23.324], [3.93, 6.688, 20.115], [3.623, 10.17, 22.236], [4.994, 10.17, 23.708], [8.942, 3.0, 16.387], [2.18, 10.168, 23.757], [2.74, 10.111, 18.414], [9.201, 6.75, 19.958], [5.353, 1.46, 19.661], [9.142, 3.208, 20.055], [10.241, 6.668, 23.69], [4.994, 6.668, 23.712], [3.842, 1.398, 18.411], [5.33, 8.379, 19.608], [1.497, 5.238, 14.583], [2.614, 6.701, 18.061], [3.325, 2.635, 16.354], [10.474, 4.96, 19.535], [8.871, 3.168, 22.216], [2.682, 3.168, 18.304], [2.507, 1.419, 21.941], [10.282, 4.915, 21.738], [6.728, 8.549, 18.009], [2.509, 8.421, 21.943], [5.033, 4.922, 21.753], [9.163, 10.101, 20.066], [10.238, 10.173, 23.69], [7.754, 1.416, 21.938], [6.434, 10.208, 19.855], [0.181, 1.425, 19.727], [7.892, 6.844, 17.889], [6.356, 3.538, 16.54], [1.289, 1.408, 17.883], [0.825, 2.887, 15.418], [3.042, 10.309, 16.437], [6.575, 5.105, 14.313], [4.247, 4.827, 15.284], [8.934, 4.938, 18.1], [2.24, 1.036, 11.884], [7.905, 10.184, 18.352], [10.238, 4.666, 15.866], [0.762, 8.035, 14.026], [0.364, 8.269, 16.096], [7.509, 2.417, 14.004], [8.385, 0.31, 16.246], [2.156, 6.941, 13.994], [2.152, 7.19, 16.053], [7.821, 4.114, 13.491], [3.776, 4.969, 18.138], [9.382, 4.697, 14.126], [9.304, 8.592, 17.914], [6.965, 1.685, 15.714], [1.622, 10.41, 13.439], [6.739, 1.41, 18.002]]}, "structure_after_r2SCAN": {"cell_angstrom": [10.5, 10.5, 29.0], "elements": "O O O O O Si Si O O O O O O O Si O O Si O O O Si Si Si Si O O Si O O O Si O Si O O O O O O O Si O O O Si O Si O O Si Si O O Si O Si O O Si Si O O O Si O Si O O Si O Si Hf Hf Hf Hf Hf O O O O Hf O O Hf O Hf Hf Hf O O O O Hf O Hf O O O O O O O O O O O O O O O Hf Hf O Hf O Hf O O O Hf O Hf O O O O Hf O Hf O Hf Hf Hf O O O O O O O O O Hf Zr O O O O O O O O Zr Zr O Zr O O Ti O Ti O O O Zr Zr O", "tags": "111011110011111000011110100010110000011011011000010000010010110001100001212121212122212122111222111222212211211212212212111122111111212212212211111111111111111111111111", "positions_angstrom": [[3.266, 9.059, 13.159], [2.544, 8.772, 10.698], [2.342, 4.84, 10.031], [6.349, 4.383, 5.722], [7.074, 8.848, 9.37], [3.882, 8.992, 11.629], [3.221, 5.175, 11.396], [5.03, 7.926, 11.362], [3.03, 7.819, 6.074], [0.044, 4.913, 8.452], [10.14, 0.198, 10.048], [6.739, 2.783, 9.698], [8.369, 9.508, 11.673], [4.834, 5.418, 11.111], [3.396, 1.064, 10.625], [4.617, 9.996, 6.242], [5.6, 1.878, 5.728], [1.66, 4.864, 8.508], [2.139, 3.711, 7.476], [2.69, 6.503, 12.267], [7.402, 7.052, 11.266], [5.856, 5.372, 15.495], [2.5, 9.392, 9.197], [7.954, 4.515, 5.986], [5.846, 6.654, 10.758], [3.749, 8.804, 8.423], [10.024, 2.492, 7.408], [2.183, 3.877, 5.855], [4.245, 2.327, 10.106], [4.959, 3.397, 7.801], [10.357, 0.418, 12.703], [7.982, 2.904, 10.678], [3.728, 3.622, 5.425], [8.817, 10.15, 6.122], [9.662, 0.844, 5.39], [1.021, 2.878, 5.26], [1.15, 9.013, 8.42], [2.807, 1.72, 14.197], [6.126, 6.486, 9.168], [2.187, 6.271, 7.913], [7.759, 4.257, 11.513], [3.739, 1.522, 15.524], [5.723, 0.973, 8.2], [9.533, 8.247, 9.741], [2.66, 0.492, 9.284], [6.803, 7.678, 8.273], [1.872, 5.429, 5.447], [10.202, 9.527, 8.904], [5.679, 7.827, 7.104], [5.302, 1.413, 15.165], [5.149, 3.364, 6.173], [10.038, 2.383, 5.78], [9.385, 9.998, 7.623], [8.171, 4.303, 7.601], [5.798, 0.552, 6.618], [4.465, 10.448, 11.194], [9.48, 3.697, 8.349], [8.848, 3.365, 5.24], [8.296, 1.566, 11.511], [4.233, 8.568, 6.909], [8.118, 8.368, 10.565], [9.315, 3.123, 9.81], [7.244, 10.468, 6.239], [8.555, 5.945, 5.469], [9.135, 7.288, 6.189], [3.08, 3.991, 12.495], [5.395, 2.37, 8.963], [8.223, 7.359, 7.548], [0.26, 7.228, 6.366], [1.817, 6.752, 6.402], [8.934, 8.699, 5.387], [9.325, 0.319, 11.473], [1.258, 1.912, 23.137], [5.28, 5.478, 19.5], [3.853, 3.662, 22.052], [0.167, 8.903, 19.431], [9.101, 7.162, 22.029], [4.164, 10.554, 19.92], [2.736, 5.411, 21.757], [6.547, 6.554, 16.434], [7.982, 5.413, 21.744], [2.744, 4.028, 14.428], [5.224, 3.666, 23.526], [7.666, 10.656, 23.562], [6.518, 1.91, 23.148], [9.445, 1.898, 18.123], [3.854, 7.164, 22.049], [10.416, 1.84, 16.208], [9.099, 10.662, 22.028], [2.41, 3.66, 23.573], [4.066, 3.714, 19.906], [1.406, 7.099, 19.384], [4.055, 8.798, 18.026], [6.518, 5.412, 23.146], [10.468, 3.662, 23.504], [1.262, 5.41, 23.139], [1.49, 9.02, 17.796], [1.281, 5.207, 17.54], [0.613, 10.665, 15.339], [5.263, 1.918, 21.567], [5.264, 8.912, 21.565], [7.667, 7.162, 23.56], [2.409, 7.162, 23.566], [6.63, 6.96, 19.207], [7.982, 8.911, 21.741], [10.51, 1.915, 21.547], [6.558, 3.857, 19.387], [1.379, 3.681, 19.603], [10.511, 8.916, 21.549], [9.704, 7.138, 16.097], [1.409, 10.666, 19.7], [6.52, 8.91, 23.144], [8.16, 3.601, 18.174], [7.666, 3.663, 23.562], [1.262, 8.913, 23.137], [4.131, 7.17, 19.939], [3.851, 10.665, 22.048], [5.222, 10.665, 23.52], [9.028, 3.464, 16.247], [2.408, 10.663, 23.57], [2.91, 10.577, 18.247], [9.402, 7.238, 19.806], [5.516, 1.938, 19.465], [9.335, 3.694, 19.873], [10.469, 7.163, 23.503], [5.222, 7.164, 23.525], [3.979, 1.878, 18.253], [5.527, 8.855, 19.411], [1.538, 5.654, 14.521], [2.792, 7.184, 17.894], [3.427, 3.037, 16.168], [10.636, 5.456, 19.34], [9.1, 3.663, 22.029], [2.828, 3.643, 18.126], [2.735, 1.914, 21.754], [10.511, 5.41, 21.551], [6.885, 9.035, 17.801], [2.738, 8.916, 21.756], [5.261, 5.417, 21.566], [9.344, 10.58, 19.88], [10.466, 10.668, 23.502], [7.982, 1.912, 21.751], [6.621, 10.694, 19.654], [0.359, 1.9, 19.535], [7.997, 7.316, 17.58], [6.391, 4.028, 16.309], [1.425, 1.875, 17.688], [0.866, 3.316, 15.234], [3.235, 10.717, 16.28], [6.546, 5.53, 14.027], [4.259, 5.32, 15.102], [9.039, 5.434, 17.937], [2.268, 1.152, 11.756], [8.071, 10.666, 18.149], [10.296, 5.121, 15.682], [0.911, 8.444, 13.916], [0.49, 8.707, 15.971], [7.691, 2.908, 13.876], [8.493, 0.79, 16.078], [2.3, 7.299, 13.892], [2.303, 7.625, 15.916], [7.881, 4.584, 13.276], [3.92, 5.438, 17.958], [9.412, 5.214, 13.967], [9.474, 9.085, 17.71], [7.058, 2.179, 15.55], [1.688, 10.64, 13.346], [6.879, 1.91, 17.813]]}, "run_times": ["melt and quench of 2 cells with the learned potential PET-MAD, 64 runs (168 atoms): 2,771 to 4,837 s each on 4 vCPUs (AMD EPYC, Intel Xeon).", "r²SCAN relaxation, 128 runs (168 atoms): 106 to 725 s each on 16 vCPUs (AMD EPYC, Intel Xeon).", "HSE06 single point, 4 runs (168 atoms): 511 to 561 s each on 16 vCPUs (AMD EPYC)."]}